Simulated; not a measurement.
{"title": "A matched pair for the selective deposition of HfO₂: Hf(NMe₂)₄, with SiMe₃Cl as the inhibitor, on Ru(0001) and on HfO₂", "precursor": "Hf(NMe₂)₄ [tetrakis(dimethylamido)hafnium]", "inhibitor": "SiMe₃Cl [chlorotrimethylsilane]", "co-reactant": "H₂O [water]", "series": ["Selective deposition: Hf(NMe₂)₄ [tetrakis(dimethylamido)hafnium], after each inhibitor, on two surfaces. The first is bare Ru(0001), and the second is amorphous HfO₂ with 6.7 OH per nm²"], "method": "Plane-wave PAW DFT, on periodic slabs. Learned potentials quenched any glass and proposed the poses and paths, and r²SCAN+rVV10 refined the lowest, so it gives the structures, bond lengths and charges. The other functionals' energies are single points on those structures, with hybrids only where the slab has a gap. A lower pose or path may exist, and only a few sorts of first reaction were searched. On a layer those were up to three sorts at what is left of the surface, and one attack on the inhibitor.", "known_errors": "Such calculations failed our test of whether they predict a measured selectivity. A kinetic rule, which we fixed beforehand, turned their energies into a call of growth on one surface, on the other, or with no selectivity. It was right for 22 of 50 published cases (44%), where always saying “no selectivity” is right for 25. Of the 25 selective cases it got 6 and had 3 backwards, and it called 9 of the other 25 selective. Where all the functionals agreed it was right for 19 of 38. On 24 further cases it got 11, as does that same guess. This tests the slabs, the energies and that rule together, and says nothing of any one energy's accuracy. The simpler comparisons of rates that are given here weren't tested themselves, and neither they nor the methods' agreement should be read as a forecast of whether or where a film grows. Each surface is one small, ideal patch, which is taken to stay as it is. A rate is that of the most reactive site that was found, however scarce, so a face with few such sites can seem as reactive as one with many. Steps, grain boundaries, dirt, later reactions, the precursor's decomposition in the gas and the growth of nuclei are left out, so a ratio of first steps' rates isn't a film's selectivity. This method's transition states missed our check against measurements: r²SCAN+rVV10 put 18 of 19, mostly of small molecules on silicon and metals, lower against the gas than experiments do, and was off by 0.38 eV on average (76% of their mean size, or 3.7 decades in a rate at 250 °C), and rev-vdW-DF2 by 0.30 eV (59%). A second check judged r²SCAN+rVV10's mean errors by pass marks that we fixed beforehand. Its measurements are mostly of small molecules, and its desorptions mostly of weakly bound ones, near 200 K. The 55 free-energy barriers to desorption from metals were 22% off, mostly too high, which passes, but is no better than guessing one value for all (rev-vdW-DF2 was 30% off, mostly too low, and misses). Without Au and Ag r²SCAN+rVV10's error is 32%, which would miss. The 31 on bare oxides and graphite were 18% off, which passes (rev-vdW-DF2 was 29% off, and misses). The 20 prefactors of desorption were 1.5 decades off, mostly too high, which only just passes, but is no better than guessing one value for all. The 16 free-energy barriers to a first reaction on metals were 26% off, mostly too low, which misses (rev-vdW-DF2 was 26% off, mostly too low, and misses). The 14 free-energy barriers to a layer's decomposition on metals were 51% off, mostly too high, which misses, and is no better than guessing one value for all (rev-vdW-DF2 was 50% off, and misses). The worst was four times too high, in a perfect layer that left its fragments no free site, and 3 more layers gave no value. The 10 chances that a precursor reacts at a collision were 4.2 decades off, too high in 8, which misses, and is no better than guessing one value for all (rev-vdW-DF2 was 4.0 decades off, too high in 8, and misses). About half of those references are our estimates from the dose that saturates a face, whereas the calculation is for its best site. The 12 chances that H₂ or CH₄ reacts at a collision with a metal were 1.6 decades off, too high in 12, which passes (rev-vdW-DF2 was 1.0 decades off, too high in 10, and passes). The 43 full layers' densities were 27% off, which misses. On metals the outcome was right for 42 of 43 molecules that react on heating, and 18 of 27 that leave whole, which misses. Another 5 of its slowest cases hadn't ended. No rate was checked for a precursor of Mo, Ru or Hf, on a native oxide, or for any precursor on a layer.", "definitions": "Energies are electronic ones, in eV, with no zero-point term. A binding energy, a top and a reaction energy count from the surface and the molecule apart, and are negative where they lie lower. A reaction's top is its highest saddle, or what stands in for one, and its products may lie higher still. Its barrier is that top above the whole molecule's bound state, as it's given. No barrier was searched between that state and the gas or a path's start, so the desorption barrier is taken as the binding's size. A reaction's values are those of the site where its path was followed, and its product may lie lower at another. A table of the fastest reaction's rates takes each method's own fastest at each temperature. But on a layer each reaction's way in from the gas was followed too, and gives the top where it's the harder step. A layer's loss counts from the intact layer, with any co-reactant apart. It's that of one of the better-held molecules, so a weaker one may go sooner, and the last ones later. A method that has no value for it is given r²SCAN+rVV10's in the fates. Those and the uptakes are a freshly dosed layer's, before any co-reactant. A star marks what is bound to the surface, and ·H a molecule or ligand that has taken up a hydrogen.", "rates": {"about": "Rates are by transition-state theory, from each named method's energies on r²SCAN+rVV10's structures, with a value for each temperature. The spread is the range of the methods' logarithms. rev-vdW-DF2 and optB88-vdW are close kin, so their agreement shows little. Gases are ideal, with their translation, rigid rotation, symmetry number and spin. Calculated vibrations are r²SCAN+rVV10's harmonic ones, of the whole molecule and of the surface's light atoms that it engages. A small imaginary one counts as real, and any under 50 cm⁻¹ is raised to that. Estimated vibrations come from a rule of ours, which turns a gas's rigid motions into soft vibrations and is fitted to calculated ones, so their prefactors are only typical ones. On 919 calculated states, most of them outside that fit, it misses the free energy's thermal part by 12% on average (about 13-fold in a rate at 280 °C), and by far more with bulky ligands, so it's shifted to match a like calculated state where there is one. For a bulky precursor that is bonded or reacting on an insulator's layer, that shift instead comes from fits of ours to how tightly its structure is held, made on about 4,000 calculated states. With each face left out in turn, they miss those states' thermal part by 5% on average (about threefold in a rate at 250 °C). They're less sure in the most crowded states, and at a top that is no saddle. On a conductor's layer the same fits are used, and are less sure, since they were made on insulators. They're corrected there by half of their mean miss on the clean face, for that precursor or else for others. Every site is taken to cover 0.2 nm², to match the calculated one, to ignore its neighbours and to trap each molecule that strikes it while it's empty. Desorption follows from that by detailed balance. “At once” marks a constant over kT/h, about 10¹³ s⁻¹, where this theory fails and no spread is given. A reaction's rate is how fast an unreacted site is converted for good, if that were its only reaction. A product can fall back until its by-product leaves, or until a further step uses it up, which is assumed to take a second. Only the time that a site spends unreacted is counted, so a rate can exceed that step's. A reaction with no barrier, whose product lies below the bound molecule, is taken straight from the gas, with no wait as that molecule, so its rate is an upper limit. A layer's group that leaves as a molecule counts as lost only once it's in the gas. An H atom that splits off an arriving molecule on a metal is assumed not to return. The rate includes the wait for a molecule, so it can't exceed the collisions, and methods that all reach that limit may still differ on the barrier. Tunnelling, other conformers and a weakly bound molecule's free gliding are left out, so the spread isn't the whole error. These are single steps on an ideal face, and not rates of growth.", "celsius": [150, 250, 350], "pressures_Pa": {"precursor": 10, "inhibitor": 100, "co-reactant": 100}}, "surfaces": {"Ru(0001)": {"is": "bare Ru(0001)", "work_function_eV": {"r²SCAN+rVV10": 5.15}}, "HfO₂": {"is": "amorphous HfO₂ with 6.7 OH per nm²", "note": "This is one patch of 1.2 nm² of one glass, whose sites differ from each other and from other patches'.", "slab's_band_edges_from_the_vacuum_eV": {"r²SCAN+rVV10": {"highest_filled": -5.69, "lowest_empty": -1.4}, "HSE06-D3(BJ)": {"highest_filled": -6.39, "lowest_empty": -1.07}}}}, "precursor_on_the_clean_surfaces": {"Ru(0001)": {"cell": "1.01 nm², 64 atoms before the gas, 3×3 k-points and 510 eV", "doubts": ["Some of these results are doubtful; see the notes after them."], "whole_molecule": {"held_by": "3 bonds between its Hf and the face's Ru and 3 bonds between its N and the face's Ru", "shortest_distances_Å": {"its Hf to the face's Ru": 2.85, "its N to the face's Ru": 2.22}, "its_most_stretched_bond": "Hf–N, by 5%", "bader_charge_of_the_bound_molecule_e": 0.01, "binding_energy_eV": {"r²SCAN+rVV10": -4.0, "rev-vdW-DF2": -3.24, "optB88-vdW": -3.21, "spread": "0.79 eV (20%)"}, "vibrations": "calculated", "desorption": {"log10_rate_constant_per_second": {"r²SCAN+rVV10": [-23.9, -14.8, -8.6], "rev-vdW-DF2": [-14.8, -7.4, -2.5], "optB88-vdW": [-14.5, -7.2, -2.3], "spread": [9.4, 7.6, 6.3]}}}, "fastest_reaction_by_r²SCAN+rVV10_at_250_C": {"equation": "Hf(NMe₂)₄ → C₈H₂₃HfN₄* + H*, by C–H scission", "doubts": ["Some of these results are doubtful; see the notes after them."], "sort": "scission of one of its C–H bonds", "lengths_at_its_top_Å": {"C–H, parting": 1.52}, "bader_charge_of_the_gas's_atoms_at_its_end_e": -0.48, "reaction_energy_eV": {"r²SCAN+rVV10": -4.51, "rev-vdW-DF2": -3.7, "optB88-vdW": -3.55, "spread": "0.96 eV (21%)"}, "vibrations": "calculated", "notes_on_the_results": {"doubts": ["On its path the molecule comes near its periodic image, so the values include that contact."]}}, "other_reactions": [{"equation": "Hf(NMe₂)₄ → Hf(NMe₂)₃* + NMe₂*", "doubts": ["Some of these results are doubtful; see the notes after them."], "r²SCAN+rVV10": {"reaction_energy_eV": -3.94}, "notes_on_the_results": {"doubts": ["At 250 °C its product mostly falls back.", "On its path the molecule comes near its periodic image, so the values include that contact."]}}], "notes_on_the_results": {"doubts": ["The bound molecule comes within 2.8 Å of its periodic image, so its energy includes that contact."]}}, "HfO₂": {"cell": "1.19 nm², 105 atoms before the gas, 1×1 k-points and 540 eV", "doubts": ["Some of these results are doubtful; see the notes after them."], "whole_molecule": {"held_by": "1 bond between its Hf and the face's O, 1 bond between its N and the face's Hf and 1 hydrogen bond between its N and the face's H", "shortest_distances_Å": {"its Hf to the face's O": 2.13, "its N to the face's Hf": 2.33, "its N to the face's H": 1.88}, "its_most_stretched_bond": "Hf–N, by 11%", "bader_charge_of_the_bound_molecule_e": 0.07, "binding_energy_eV": {"r²SCAN+rVV10": -2.19, "rev-vdW-DF2": -1.83, "optB88-vdW": -2.14, "HSE06-D3(BJ)": -2.18, "ωB97M-V": -2.24, "spread": "0.41 eV (19%)"}, "vibrations": "calculated", "desorption": {"log10_rate_constant_per_second": {"r²SCAN+rVV10": [-2.5, 2.2, 5.5], "rev-vdW-DF2": [1.7, 5.7, 8.3], "optB88-vdW": [-1.9, 2.7, 5.9], "HSE06-D3(BJ)": [-2.4, 2.3, 5.5], "ωB97M-V": [-3.2, 1.7, 5.0], "spread": [4.9, 4.0, 3.3]}}}, "fastest_reaction_by_r²SCAN+rVV10_at_250_C": {"equation": "O–H* + Hf(NMe₂)₄ → O–Hf(NMe₂)₃* + HNMe₂", "doubts": ["Some of these results are doubtful; see the notes after them."], "sort": "exchange of its NMe₂ with the face's O–H", "lengths_at_its_top_Å": {"O–H, parting": 1.1, "H–N, forming": 1.5, "Hf–O, forming": 2.56}, "desorption_barrier_of_the_by_product_eV": {"r²SCAN+rVV10": 1.08, "rev-vdW-DF2": 0.94, "optB88-vdW": 1.08, "HSE06-D3(BJ)": 0.92, "ωB97M-V": 1.17, "spread": "0.25 eV (23%)"}, "vibrations": "calculated and estimated", "notes_on_the_results": {"doubts": ["Another proposed path, which might be lower, came to nothing in DFT."]}}, "other_reactions": [{"equation": "Hf(NMe₂)₄ → HfC₈H₂₄N₄(H)*, with what it took from the face in brackets", "no_result": "DFT followed it, but its top, its product or its rate was unsound, so its values are left out. As calculated it wasn't clearly faster than those that are given, though it might be."}, {"equation": "Hf(NMe₂)₄ → Hf(NMe₂)₃* + NMe₂*", "no_result": "DFT followed it, but its top, its product or its rate was unsound, so its values are left out. As calculated it wasn't clearly faster than those that are given, though it might be."}], "notes_on_the_results": {"doubts": ["The face has rearranged under the bound molecule, in that 1 of its Hf–O bonds parted. The binding includes that, and no barrier to it was searched for."]}}}, "inhibitor_on_the_clean_surfaces": {"Ru(0001)": {"cell": "1.01 nm², 64 atoms before the gas, 3×3 k-points and 510 eV", "whole_molecule": {"held_by": "1 bond between its Cl and the face's Ru", "shortest_distances_Å": {"its Cl to the face's Ru": 2.54}, "bader_charge_of_the_bound_molecule_e": 0.01, "binding_energy_eV": {"r²SCAN+rVV10": -0.87, "rev-vdW-DF2": -0.68, "optB88-vdW": -0.76, "spread": "0.19 eV (22%)"}, "vibrations": "calculated", "desorption": {"log10_prefactor_per_second_at_250_C": 15.9, "log10_rate_constant_per_second": {"r²SCAN+rVV10": [6.5, 8.4, 9.5], "rev-vdW-DF2": [8.8, 10.2, 11.1], "optB88-vdW": [7.9, 9.4, 10.4], "spread": [2.3, 1.8, 1.6]}}}, "fastest_reaction_by_r²SCAN+rVV10_at_250_C": {"equation": "SiMe₃Cl → C₃H₈ClSi* + H*, by C–H scission", "doubts": ["Some of these results are doubtful; see the notes after them."], "sort": "scission of one of its C–H bonds", "lengths_at_its_top_Å": {"C–H, parting": 1.49}, "bader_charge_of_the_gas's_atoms_at_its_end_e": -0.64, "reaction_energy_eV": {"r²SCAN+rVV10": -1.57, "rev-vdW-DF2": -1.24, "optB88-vdW": -1.1, "spread": "0.47 eV (30%)"}, "vibrations": "calculated", "log10_prefactor_per_second_at_250_C": 12.4, "notes_on_the_results": {"doubts": ["By r²SCAN+rVV10 at 250 °C its H could return within a second, so its rate holds only if that H is carried off.", "Its reaction energy is that of a lower form of the product, to which no way was calculated."]}}, "other_reactions": [{"equation": "SiMe₃Cl → SiMe₃* + Cl*", "doubts": ["Some of these results are doubtful; see the notes after them."], "r²SCAN+rVV10": {"reaction_energy_eV": -2.29}, "notes_on_the_results": {"doubts": ["Its reaction energy is that of a lower form of the product, to which no way was calculated."]}}, {"equation": "SiMe₃Cl → SiC₂H₆* + CH₃* + Cl*", "doubts": ["Some of these results are doubtful; see the notes after them."], "r²SCAN+rVV10": {"reaction_energy_eV": -2.57}, "notes_on_the_results": {"doubts": ["Bonds other than its own changed too, and the energies include that.", "Its reaction energy is that of a lower form of the product, to which no way was calculated."]}}]}, "HfO₂": {"cell": "1.19 nm², 105 atoms before the gas, 1×1 k-points and 540 eV", "whole_molecule": {"held_by": "1 bond between its Cl and the face's Hf", "shortest_distances_Å": {"its Cl to the face's Hf": 3.07}, "bader_charge_of_the_bound_molecule_e": 0.02, "binding_energy_eV": {"r²SCAN+rVV10": -0.86, "rev-vdW-DF2": -0.71, "optB88-vdW": -0.94, "HSE06-D3(BJ)": -1.03, "ωB97M-V": -0.94, "spread": "0.32 eV (37%)"}, "vibrations": "calculated", "desorption": {"log10_prefactor_per_second_at_250_C": 16.3, "log10_rate_constant_per_second": {"r²SCAN+rVV10": [7.4, 9.1, 10.2], "rev-vdW-DF2": [9.1, 10.5, 11.4], "optB88-vdW": [6.4, 8.4, 9.6], "HSE06-D3(BJ)": [5.3, 7.4, 8.9], "ωB97M-V": [6.4, 8.3, 9.6], "spread": [3.8, 3.1, 2.5]}}}, "fastest_reaction_by_r²SCAN+rVV10_at_250_C": {"equation": "O–H* + SiMe₃Cl → O–SiMe₃* + HCl", "doubts": ["Some of these results are doubtful; see the notes after them."], "sort": "exchange of its Cl with the face's O–H", "lengths_at_its_top_Å": {"O–H, parting": 0.97, "Si–Cl, parting": 2.36, "H–Cl, forming": 2.22, "Si–O, forming": 2.04}, "vibrations": "calculated", "log10_prefactor_per_second_at_250_C": 12.1, "notes_on_the_results": {"doubts": ["Another proposed path, which might be lower, came to nothing in DFT."]}}, "other_reactions": [{"equation": "SiMe₃Cl → SiMe₃* + Cl*", "doubts": ["Some of these results are doubtful; see the notes after them."], "r²SCAN+rVV10": {"reaction_energy_eV": -1.61}, "notes_on_the_results": {"doubts": ["A path with a saddle 0.13 eV lower was passed over, for its poorer product or its other stages.", "Its reaction energy is that of a lower form of the product, to which no way was calculated."]}}]}}, "inhibitor_layers": {"Ru(0001)": {"form": "a layer of SiC₃H₈Cl from SiMe₃Cl, held by C–Ru and Cl–Ru bonds (SiMe₃Cl → SiC₃H₈Cl* + ½ H₂)", "doubts": ["Some of these results are doubtful; see the notes after them."], "molecules_in_the_cell": 4, "molecules_per_nm2": 2.5, "height_Å": 5.0, "bonds_to_the_face": {"Si–Ru": {"for_each_molecule": 0.5, "mean_Å": 2.34}, "C–Ru": {"for_each_molecule": 3.0, "mean_Å": 2.23}, "Cl–Ru": {"for_each_molecule": 1.0, "mean_Å": 2.55}}, "share_of_the_face_hidden_from_above": 0.87, "widest_opening_from_above_Å": 1.7, "widest_opening_with_one_missing_Å": 4.5, "energy_of_adding_the_first_eV": {"r²SCAN+rVV10": -0.9, "rev-vdW-DF2": -0.7, "optB88-vdW": -0.63, "spread": "0.27 eV (30%)"}, "loss_by_heat": {"doubts": ["Only the scission of one of each molecule's Si–C bonds was searched. Its other bonds may part far sooner.", "Some of these results are doubtful; see the notes after them."], "reaction_energy_eV": {"r²SCAN+rVV10": -0.3, "rev-vdW-DF2": -0.3, "optB88-vdW": -0.21, "spread": "0.09 eV (30%)"}, "vibrations": "calculated and estimated", "log10_rate_of_crossing_its_top_per_molecule_per_second": {"r²SCAN+rVV10": [12.0, 12.1, 12.1], "rev-vdW-DF2": [12.2, 12.2, 12.2], "optB88-vdW": [11.7, 11.8, 11.9], "spread": [0.5, 0.4, 0.3]}, "notes_on_the_results": {"doubts": ["By r²SCAN+rVV10 at 250 °C its product mostly falls back, so its rate of crossing is an upper limit on its decomposing by this path.", "In C₃H₈ClSi* → CH₂* + C₂H₆ClSi* nothing was followed to the gas. Its products lie where the path ended, which may be far above their lowest places. So the molecule may decompose nearly as fast as it crosses that top.", "Of the layer's molecules, 2 broke further as it was packed. Only the others were tried, and the best held of those where the better-held half has none."]}}, "notes_on_the_results": {"doubts": ["In the layer with a hole other bonds changed as DFT relaxed it (1 Si–C parted and 1 Si–Cl parted), which its energy includes."]}}, "HfO₂": {"height_Å": 3.5, "bonds_to_the_face": {"Si–O": {"for_each_molecule": 1.0, "mean_Å": 1.66}}, "share_of_the_face_hidden_from_above": 0.76, "widest_opening_from_above_Å": 3.6, "widest_opening_with_one_missing_Å": 5.1, "face's_protons_left_in_the_cell": {"O–H": 5}, "energy_of_adding_the_first_eV": {"r²SCAN+rVV10": -0.29, "rev-vdW-DF2": -0.22, "optB88-vdW": -0.38, "HSE06-D3(BJ)": -0.42, "ωB97M-V": -0.36, "spread": "0.20 eV (69%)"}, "loss_by_heat": {"equation": "C₃H₉OSi* + H* → C₃H₁₀OSi", "note": "In r²SCAN+rVV10 its top is crossed far faster than this, and the rate is set by the escape of what leaves.", "reaction_energy_with_the_by_product_adsorbed_eV": {"r²SCAN+rVV10": 0.79, "rev-vdW-DF2": 0.72, "optB88-vdW": 0.72, "HSE06-D3(BJ)": 0.78, "ωB97M-V": 0.82, "spread": "0.10 eV (13%)"}, "reaction_energy_with_the_by_product_in_the_gas_eV": {"r²SCAN+rVV10": 2.28, "rev-vdW-DF2": 2.01, "optB88-vdW": 2.25, "HSE06-D3(BJ)": 2.31, "ωB97M-V": 2.36, "spread": "0.35 eV (15%)"}, "vibrations": "calculated", "log10_rate_per_molecule_per_second": {"r²SCAN+rVV10": [-7.8, -2.8, 0.5], "rev-vdW-DF2": [-4.7, -0.3, 2.6], "optB88-vdW": [-7.5, -2.6, 0.7], "HSE06-D3(BJ)": [-8.2, -3.1, 0.2], "ωB97M-V": [-8.8, -3.6, -0.2], "spread": [4.1, 3.3, 2.8]}}, "loss_by_H₂O": {"equation": "C₃H₉OSi* + H₂O → C₃H₁₀OSi + OH*", "reaction_energy_with_the_by_product_in_the_gas_eV": {"r²SCAN+rVV10": 0.47, "rev-vdW-DF2": 0.45, "optB88-vdW": 0.6, "HSE06-D3(BJ)": 0.62, "ωB97M-V": 0.55, "spread": "0.17 eV (36%)"}, "vibrations": "calculated", "log10_rate_per_molecule_per_second": {"r²SCAN+rVV10": [0.6, 1.0, 1.1], "rev-vdW-DF2": [0.1, 0.3, 0.5], "optB88-vdW": [0.1, 0.5, 0.6], "HSE06-D3(BJ)": [-0.7, -0.3, 0.0], "ωB97M-V": [-0.4, 0.2, 0.4], "spread": [1.3, 1.3, 1.1]}}}}, "precursor_on_a_full_layer": {"HfO₂": {"note": "These take the layer as given, though r²SCAN+rVV10 doesn't show it to stay at 350 °C.", "cell": "1.19 nm², with 141 atoms in the slab and its layer, 1×1 k-points and a cutoff of 540 eV", "not_searched": ["The clean face's reaction Hf(NMe₂)₄ → Hf(NMe₂)₃* + NMe₂* wasn't searched here."], "whole_molecule": {"held_by": "no bond or hydrogen bond, going by distances", "shortest_distances_Å": {"its H to the face's Hf": 3.12}, "height_of_its_Hf_above_the_undisturbed_layer's_highest_heavy_atom_Å": 0.7, "bader_charge_of_the_bound_molecule_e": 0.01, "binding_energy_eV": {"r²SCAN+rVV10": -0.91, "rev-vdW-DF2": -0.73, "optB88-vdW": -1.19, "HSE06-D3(BJ)": -1.03, "ωB97M-V": -1.07, "spread": "0.46 eV (51%)"}, "vibrations": "estimated", "desorption": {"log10_prefactor_per_second_at_250_C": 19.1, "log10_rate_constant_per_second": {"r²SCAN+rVV10": [9.6, 11.4, 12.7], "rev-vdW-DF2": [11.7, "at once", "at once"], "optB88-vdW": [6.2, 8.7, 10.4], "HSE06-D3(BJ)": [8.1, 10.2, 11.6], "ωB97M-V": [7.7, 9.9, 11.4], "spread": [5.5, null, null]}}}, "other_reactions": [{"equation": "Hf(NMe₂)₄ → HfC₈H₂₄N₄(H)*, with what it took from the face in brackets", "doubts": ["Some of these results are doubtful; see the notes after them."], "notes_on_the_results": {"doubts": ["At 250 °C its product mostly falls back.", "Its product has a HfC₈H₂₅N₄ with no bond to the face or the layer. Whether that would stay wasn't calculated."]}}, {"equation": "O–[C₃H₉Si]* + Hf(NMe₂)₄ → O–Hf(NMe₂)₃* + [C₃H₉Si]NMe₂, where the inhibitor's group is in square brackets", "doubts": ["Some of these results are doubtful; see the notes after them."], "r²SCAN+rVV10": {"reaction_energy_with_the_by_product_in_the_gas_eV": -0.14}, "notes_on_the_results": {"doubts": ["Its saddle wasn't followed down to the reactants and the products.", "Other bonds changed too, or an inhibitor was pushed up, and the energies include that."]}}]}}, "precursor_on_a_layer_with_one_molecule_missing": {"HfO₂": {"note": "These take the layer as given, though r²SCAN+rVV10 doesn't show it to stay at 350 °C.", "cell": "1.19 nm², with 129 atoms in the slab and its layer, 1×1 k-points and a cutoff of 540 eV", "not_searched": ["The clean face's reaction Hf(NMe₂)₄ → Hf(NMe₂)₃* + NMe₂* wasn't searched here."], "whole_molecule": {"held_by": "no bond or hydrogen bond, going by distances", "shortest_distances_Å": {"its H to the face's Hf": 2.71}, "height_of_its_Hf_above_the_undisturbed_layer's_highest_heavy_atom_Å": -0.5, "bader_charge_of_the_bound_molecule_e": 0.01, "binding_energy_eV": {"r²SCAN+rVV10": -1.07, "rev-vdW-DF2": -0.92, "optB88-vdW": -1.37, "HSE06-D3(BJ)": -1.29, "ωB97M-V": -1.19, "spread": "0.45 eV (42%)"}, "vibrations": "estimated", "desorption": {"log10_prefactor_per_second_at_250_C": 19.1, "log10_rate_constant_per_second": {"r²SCAN+rVV10": [7.7, 9.9, 11.4], "rev-vdW-DF2": [9.5, 11.3, 12.6], "optB88-vdW": [4.1, 7.0, 8.9], "HSE06-D3(BJ)": [5.1, 7.8, 9.6], "ωB97M-V": [6.2, 8.7, 10.3], "spread": [5.4, 4.3, 3.7]}}}, "other_reactions": [{"equation": "Hf(NMe₂)₄ → HfC₈H₂₄N₄(H)*, with what it took from the face in brackets", "doubts": ["Some of these results are doubtful; see the notes after them."], "r²SCAN+rVV10": {"reaction_energy_eV": -1.05}, "notes_on_the_results": {"doubts": ["At 250 °C its product mostly falls back.", "Its product has a HfC₈H₂₅N₄ with no bond to the face or the layer. Whether that would stay wasn't calculated."]}}, {"equation": "Hf(NMe₂)₄ → its products* (H–N formed)", "doubts": ["Some of these results are doubtful; see the notes after them."], "r²SCAN+rVV10": {"reaction_energy_eV": -1.58}, "notes_on_the_results": {"doubts": ["No barrier was found.", "At 250 °C its product mostly falls back.", "That nothing hinders its way from the gas is the learned potential's finding alone.", "Other bonds changed too, or an inhibitor was pushed up, and the energies include that."]}}]}}, "comparison": {"about": "These are calculated steps on ideal slabs, and no forecast of whether or where a film grows, even where the methods agree. A rule that we built on such steps called 22 of 50 published cases of selective deposition rightly (44%), where always saying “no selectivity” gets 25. What follows comes from the same states as the rates above. The precursor's uptake is how often an empty site gains it for at least a second. Where the bound molecule stays that long, every collision is assumed to count, less any that a calculated saddle before that state turns back. Otherwise it's the collisions times the chance of its likeliest reaction that leaves its central atom there. It has a range where a product can fall back or carry that atom off, or where the whole molecule, if it ignored its neighbours, would fill most sites but leaves within a second, as the further step that uses that state up takes a second or no time. Where r²SCAN+rVV10 has a by-product leave within that second, its calculated exit is the further step, and gives no range. By our own criterion the inhibitor stays where a lone molecule takes the layer's form within 100 s at 100 Pa, and then can't return to the gas within a second. A form that loses an H to a metal, or an acidic one to a bare metallic nitride's N or a metal's adsorbed O (whose hop to the metal is assumed), stays instead unless it's over 0.2 eV uphill in free energy, with that H adsorbed or gone as H₂ at 0.1 Pa, and always where we lack the H's energy. The layer is then taken to be complete, unless heat removes one of its molecules, or takes one over the top of a scission on a metal (other than a β hydrogen's), within a second, which may only thin it, and the precursor then has no rate. Nor has it where a form that wouldn't last crosses such a top, or loses one of two fragments other than H, sooner than it returns to the gas. Otherwise, where no form stays the surface is taken to be clean, though a few molecules may still break there, and where only another form does, whose layer wasn't calculated, the precursor has no rate. A layer is full by our own cut-off on what a further molecule gains, and a missing molecule's site is as it was before the inhibitor came. Further bonds, cross-links and reactions of a molecule's leftover ligands are left out, and only a few sorts of loss were searched. A form that has given off a by-product is assumed not to return, though on a hydroxylated oxide it might, by taking a neighbouring OH's proton.", "the_inhibitor's_fate": {"Ru(0001)": {"note": "These leave out a possible way of decomposing, which wasn't searched.", "r²SCAN+rVV10": ["thins or decomposes", "thins or decomposes", "thins or decomposes"], "rev-vdW-DF2": ["thins or decomposes", "thins or decomposes", "thins or decomposes"], "optB88-vdW": ["thins or decomposes", "thins or decomposes", "thins or decomposes"]}, "HfO₂": {"r²SCAN+rVV10": ["stays", "stays", "thins or decomposes"], "optB88-vdW": ["stays", "stays", "thins or decomposes"], "HSE06-D3(BJ)": ["stays", "stays", "thins or decomposes"], "ωB97M-V": ["stays", "stays", "stays"]}}, "log10_of_the_precursor's_uptake_on_Ru(0001)_over_that_on_HfO₂": {"without the inhibitor": {"r²SCAN+rVV10": [0.0, 0.0, 0.0], "rev-vdW-DF2": [0.0, 0.0, 0.2], "optB88-vdW": [0.0, 0.0, 0.0], "spread": [0.0, 0.0, 0.2]}}, "at_250_C": {"the inhibitor": "By r²SCAN+rVV10, on Ru(0001) the inhibitor thins or decomposes, and on HfO₂ it stays. On Ru(0001) the layer's form lasts only if the H that it loses is carried off. On Ru(0001) heat breaks up a better-held molecule of the layer in very roughly 10^-12 s (C₃H₈ClSi* → CH₂* + C₂H₆ClSi*, -0.3 eV), though its fragments may rejoin. What that leaves can differ from the calculated gap. On Ru(0001) 2 of the layer's 4 molecules broke further as it was packed. On HfO₂ heat removes a better-held molecule of the layer in about 10^3 s (C₃H₉OSi* + H* → C₃H₁₀OSi, +2.3 eV). What that leaves can differ from the calculated gap. On HfO₂ H₂O removes a better-held molecule of the layer in about 10^-1 s (C₃H₉OSi* + H₂O → C₃H₁₀OSi + OH*, +0.5 eV). What that leaves can differ from the calculated gap. On HfO₂ one more molecule would still lower the free energy, by about 0.2 eV, so a real layer may be denser, and may block better. By rev-vdW-DF2, on HfO₂ it reacts too slowly to stay. The film's own surface is like HfO₂, so in this model further doses of the inhibitor would fare on the film as they do there.", "without the inhibitor": "By r²SCAN+rVV10, on Ru(0001) the precursor binds by 4.0 eV and stays, and is assumed to be taken up at every collision, which is an upper limit, as any barrier on its way in is left out. On HfO₂ the precursor is taken up by reacting (O–H* + Hf(NMe₂)₄ → O–Hf(NMe₂)₃* + HNMe₂), at about 10^4 s⁻¹. Its calculated uptake is within tenfold on the two by all 3 methods. It's over 1 s⁻¹ on both by all 3 methods."}}, "run_times": {"about": "Measured hours of all the calculations that this pair draws on, most of which other records share. A card is a GPU.", "programs": ["dft", "dft", "PET-MAD-S 1.6.0", "simple-dftd3 1.7"], "r²SCAN+rVV10": {"core_hours": 2136.28}, "rev-vdW-DF2": {"core_hours": 269.95}, "optB88-vdW": {"core_hours": 318.62}, "HSE06-D3(BJ)": {"core_hours": 3.57, "card_hours": 0.4}, "ωB97M-V": {"core_hours": 10.38, "card_hours": 0.87}, "searches, and other runs": {"core_hours": 775.64, "card_hours": 0.43}}}